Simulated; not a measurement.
{"series": "Capture at the (0/-1) level of N on a cation's site, in several hosts", "what_changes": "the host", "about": "These values are gathered from the members' own records, and the series may have further members that aren't given here. A pair of members is compared in the methods that have both. The methods disagree on it if two put it in opposite orders, each by more than any stated margin, and it's otherwise too close to tell if one is within that margin. Signs are counted likewise. A percentage is null where the mean size is within the margin. Agreement between methods doesn't show that they're right.", "quantities": [{"quantity": "the level above the valence band, in eV", "methods_and_checks": ["DFT, in supercells of 120 to 224 sites, with the screened hybrid HSE06, r²SCAN with 1/ε∞ of exact exchange (DD-r²SCAN), the middle-range hybrid HISS and plain r²SCAN. Each has its own band edges and its own curves, along the line between the two charges' minima. A small v is a vacancy. HSE06's levels passed their lab check, missing 55 measured ones, mostly in Si, Ge and GaN, by 0.13 eV on average (10% of the gap), while HISS's and r²SCAN's failed it. HSE06's differences within a host missed by 0.14 eV, nearly their own mean size, its only three in oxides were about 0.4 eV too shallow, and no gate oxide or silicon nitride was checked."], "members": [{"member": "N_B in bulk hexagonal BN", "note": "Its own record has further notes. The search for starts, in HSE06 or r²SCAN, met a state well under its own lowest N_B(-1), at this charge or another, in which the host had rearranged further or another defect had formed. That state wasn't taken as a start.", "HSE06": 5.22, "DD-r²SCAN": 5.69, "HISS": 5.78, "r²SCAN": 4.44}, {"member": "N_B in cubic BN", "note": "Its own record has further notes.", "HSE06": 4.79, "DD-r²SCAN": 5.08, "HISS": 5.41, "r²SCAN": 3.97}], "agreement": {"margin": 0.03, "all methods": {"on_each_member's_sign": {"agree": 2, "disagree": 0}, "on_each_pair's_order": {"agree": 1, "disagree": 0}}, "DD-r²SCAN against HSE06": {"on_each_member's_sign": {"agree": 2, "disagree": 0}, "on_each_pair's_order": {"agree": 1, "disagree": 0}, "mean_difference": 0.38, "mean_absolute_difference_as_percent_of_the_mean_size": 7.6, "mean_absolute_difference_in_changes_between_members_as_percent_of_their_mean_size": 41.9}, "HISS against HSE06": {"on_each_member's_sign": {"agree": 2, "disagree": 0}, "on_each_pair's_order": {"agree": 1, "disagree": 0}, "mean_difference": 0.59, "mean_absolute_difference_as_percent_of_the_mean_size": 11.8, "mean_absolute_difference_in_changes_between_members_as_percent_of_their_mean_size": 14.0}, "r²SCAN against HSE06": {"on_each_member's_sign": {"agree": 2, "disagree": 0}, "on_each_pair's_order": {"agree": 1, "disagree": 0}, "mean_difference": -0.8, "mean_absolute_difference_as_percent_of_the_mean_size": 16.0, "mean_absolute_difference_in_changes_between_members_as_percent_of_their_mean_size": 9.3}}}, {"quantity": "the mean of the two charges' relaxation energies, in eV", "methods_and_checks": ["DFT, in supercells of 120 to 224 sites, with the screened hybrid HSE06, r²SCAN with 1/ε∞ of exact exchange (DD-r²SCAN), the middle-range hybrid HISS and plain r²SCAN. Each has its own band edges and its own curves, along the line between the two charges' minima. A small v is a vacancy. These missed their lab check: 20 in HSE06, mostly in GaN, were too large by 0.17 eV on average (53% of their mean), as an offset and not a factor, though changes within a host were good to 28%."], "members": [{"member": "N_B in bulk hexagonal BN", "note": "Its own record has further notes. HSE06's, DD-r²SCAN's, HISS's and r²SCAN's rest on an extended curve.", "HSE06": 2.22, "DD-r²SCAN": 2.65, "HISS": 2.83, "r²SCAN": 1.96}, {"member": "N_B in cubic BN", "note": "Its own record has further notes. HSE06's, DD-r²SCAN's, HISS's and r²SCAN's rest on an extended curve.", "HSE06": 2.21, "DD-r²SCAN": 2.35, "HISS": 2.6, "r²SCAN": 1.95}], "agreement": {"margin": 0.03, "all methods": {"on_each_member's_sign": {"agree": 2, "disagree": 0}, "on_each_pair's_order": {"agree": 0, "disagree": 0, "too_close_to_tell": 1}}, "DD-r²SCAN against HSE06": {"on_each_member's_sign": {"agree": 2, "disagree": 0}, "on_each_pair's_order": {"agree": 0, "disagree": 0, "too_close_to_tell": 1}, "mean_difference": 0.285, "mean_absolute_difference_as_percent_of_the_mean_size": 12.9, "mean_absolute_difference_in_changes_between_members_as_percent_of_their_mean_size": null}, "HISS against HSE06": {"on_each_member's_sign": {"agree": 2, "disagree": 0}, "on_each_pair's_order": {"agree": 0, "disagree": 0, "too_close_to_tell": 1}, "mean_difference": 0.5, "mean_absolute_difference_as_percent_of_the_mean_size": 22.6, "mean_absolute_difference_in_changes_between_members_as_percent_of_their_mean_size": null}, "r²SCAN against HSE06": {"on_each_member's_sign": {"agree": 2, "disagree": 0}, "on_each_pair's_order": {"agree": 0, "disagree": 0, "too_close_to_tell": 1}, "mean_difference": -0.26, "mean_absolute_difference_as_percent_of_the_mean_size": 11.7, "mean_absolute_difference_in_changes_between_members_as_percent_of_their_mean_size": null}}}, {"quantity": "the classical barrier to capturing an electron, in eV, where the level is in the gap and the curves give one under 2.5", "methods_and_checks": ["DFT, in supercells of 120 to 224 sites, with the screened hybrid HSE06, r²SCAN with 1/ε∞ of exact exchange (DD-r²SCAN), the middle-range hybrid HISS and plain r²SCAN. Each has its own band edges and its own curves, along the line between the two charges' minima. A small v is a vacancy. These missed their lab check: half of 16 in HSE06 were 0.12 to 2.3 eV where the measured activation energy is under 0.09, so a high one doesn't show that the real capture is slow."], "members": [{"member": "N_B in bulk hexagonal BN", "note": "Its own record has further notes. DD-r²SCAN's rests on an extended curve."}, {"member": "N_B in cubic BN", "note": "Its own record has further notes. DD-r²SCAN's rests on an extended curve."}]}]}